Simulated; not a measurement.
{"fragment": "CH3N(CH2)CH3", "formula": "C3H8N", "face": "Ni₂Al₃(10-11)", "about": "Part of a network of reactions for the thermal atomic layer deposition of Ni2Al3 on itself. The slab was cut from the crystal at rev-vdW-DF2's lattice (a = 4.023, c = 4.895 Å), and is 8.5 Å thick, with its lowest 56% of atoms held and Al outermost. In rev-vdW-DF2 it had the lowest surface energy of 27 endings of 9 low-index faces that aren't polar, each in its smallest cell, at chemical potentials midway between those of the film's equilibria with its two neighbouring solids. In rev-vdW-DF2's tests of this slab with Cl, CO and an adatom, a finer k-mesh than the energies' moved an energy of adsorption by up to 0.01 eV (0.9%), a wider cell (where the site was the same) by 0.01 eV (0.9%), and more held layers by 0.04 eV (2.9%), where the percentages are of those energies' mean size.", "method": "Plane-wave PAW DFT. rev-vdW-DF2 made the structures and vibrations, from starts that learned potentials proposed, and r²SCAN+rVV10, optB88-vdW and RPBE are single points on those structures. optB88-vdW is close kin to rev-vdW-DF2, so their agreement shows little, and RPBE has no dispersion, so it binds large fragments too weakly. A star marks what is adsorbed. Each fragment is alone in its cell on a clean face, where a film that grows is crowded and rough. Energies are electronic, with no zero-point energy unless they say so. The slab is Al60Ni30, with its lowest 50 atoms held, in a cell of 1.21 nm² by 25 Å, with a dipole correction. Its k-mesh is 2×2 shifted for structures and 3×3 for energies, which are extrapolated from a Gaussian smearing of 0.2 eV. Each energy had a search for lower electronic states. rev-vdW-DF2's also tested for a magnet, and the other methods have spin only where it found one. Free molecules and solids were relaxed in rev-vdW-DF2 too, in cells and meshes of their own, and each method has one cutoff for them and the slab. Atoms count as bonded within 1.22 times the sum of their covalent radii plus 0.1 Å, and hollows of different stacking aren't told apart. Wavenumbers are with the slab held still, so by the reduced mass the stretch of a bond to one of its atoms is too low, by up to about half where that atom is much the lighter.", "search": "The learned potential PET-MAD relaxed 112 starts, which were made by docking it at random sites. It then tried 64 changes to the lowest. Another learned potential relaxed 144 more starts. DFT relaxed 2 of the proposed structures.", "known_errors": ["Against 9 binding energies of H, O and small molecules on Ru, Rh and Ir, derived from measurements, the mean absolute error was 0.33 eV (29% of the mean size) in rev-vdW-DF2, 0.49 (43%) in r²SCAN+rVV10, 0.33 (29%) in optB88-vdW and 0.29 (25%) in RPBE. In rev-vdW-DF2, all of them were too strong. RPBE's error is mostly that of NH₃ and two alkanes, which it binds too weakly or not at all. In rev-vdW-DF2, 7 differences between them of over 0.2 eV (0.61 on average) were 25% off, and 100% had the right sign. So rev-vdW-DF2 missed our pass mark (0.2 eV and 25%, with differences under 50% off and 85% right in sign). Trends between faces are barely tested. No measured case had a halogen, a precursor or a large ligand, or was on Mo or a compound.", "A random 75 early fragments were searched again, about three times as hard and from another seed. In rev-vdW-DF2 that found a state over 0.1 eV lower (3% of a mean formation energy) in 6 of them, by at most 0.8 eV. The larger ones among them had had about 50 to 65 starts on PET-MAD, where later ones have 112."], "formation_energy_eV": {"reaction": "3 CH4(g) + NH3(g) → CH3N(CH2)CH3* + 3.5 H2(g)", "rev-vdW-DF2": 1.37, "r²SCAN+rVV10": 1.61, "optB88-vdW": 1.28, "RPBE": 2.74, "range": "1.46 eV, 83% of their mean size (0.33 eV without RPBE)", "signs": "agree"}, "in_rev-vdW-DF2": {"bonded": "C to 1 Al; N to 1 Al", "bonds_to_the_slab_Å": {"C1–Al(s)": [2.06], "N4–Al(s)": [2.12]}, "own_bonds_Å": {"C1–N4": 1.52, "N4–C5": 1.49, "N4–C9": 1.48}, "bader_charge_e": -0.85, "bader_charges_e": {"C1": -0.35, "N4": -1.12, "C5": 0.29, "C9": 0.28}, "work_function_eV": {"clean": 3.87, "with_it": 3.24}, "largest_move_of_a_slab_atom_Å": 0.33, "poses_and_their_eV_above_it_on_the_structures_mesh": [["C to 1 Al; N to 1 Al", 0.0], ["C to 1 Al; N to 1 Al", 0.38]], "structure_Å": "C1 0.00 0.00 2.13; H2 -1.06 -0.08 2.42; H3 0.49 0.62 2.90; N4 0.59 -1.40 2.20; C5 -0.25 -2.29 3.05; H6 -0.30 -1.87 4.07; H7 -1.26 -2.35 2.63; H8 0.19 -3.30 3.07; C9 1.94 -1.34 2.81; H10 1.86 -1.03 3.87; H11 2.56 -0.60 2.28; H12 2.42 -2.33 2.76; Al(s) 0.06 0.76 0.22; Al(s) 0.69 -2.07 0.19"}, "run_times": ["a search for a fragment's poses with the learned potential PET-MAD (102 atoms): 772 s on 16 vCPUs (Intel Xeon).", "relaxations with a learned potential, and not DFT (102 atoms): 15 s on one shared H100.", "rev-vdW-DF2 relaxation of a slab, 3 runs (90 to 102 atoms): 31 to 259 s each on 16 vCPUs (AMD EPYC, Intel Xeon).", "rev-vdW-DF2 single point on a slab, with a search for lower electronic states, 3 runs (90 to 102 atoms): 43 to 650 s each on 16 vCPUs (Intel Xeon).", "r²SCAN+rVV10 single point on a slab, with a search for lower electronic states, 2 runs (90 to 102 atoms): 135 to 294 s each on 16 vCPUs (AMD EPYC, Intel Xeon).", "optB88-vdW single point on a slab, with a search for lower electronic states, 2 runs (90 to 102 atoms): 32 to 50 s each on 16 vCPUs (AMD EPYC).", "RPBE single point on a slab, with a search for lower electronic states, 2 runs (90 to 102 atoms): 42 to 92 s each on 16 vCPUs (AMD EPYC).", "rev-vdW-DF2 force constants of an adsorbate by finite differences in the DFT code, 2 runs (102 atoms): 595 to 3,372 s each on 16 vCPUs (AMD EPYC, Intel Xeon)."]}